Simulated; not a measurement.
{"formula": "Rh2MnAl", "space_group": "P4/mmm", "property": "relaxed structure and formation energy", "method": {"name": "r²SCAN", "program": "dft", "known_error": "On magnetic metals in our tests, it missed measured formation enthalpies by 0.08 eV per atom and volumes by 2% on average. Its competing phases and elements may have used any of our builds. Put on one zero, their energies agreed within 0.13 meV per atom in nine of ten, but about one magnetic run in fifty ended in another state."}, "notes": ["A learned potential took the relaxation's first steps, and DFT finished it. No distortion of lower symmetry was looked for, except any that an order of spins or orbitals brings, so the crystal may be unstable against one.", "The hull is built from a list of measured and predicted phases of these elements, in the same method. Most of those were relaxed by a learned potential and then loosely by DFT, which in a few left the potential's cell as it was.", "In our tests the cohesive energies of 22 transition metals missed by 0.4 eV per atom on average, and a compound carries its elements' errors in proportion.", "The states at the Fermi level are averaged over about 0.1 eV.", "The formation energy is relative to fcc Rh, antiferromagnetic δ-Mn (lower in r²SCAN than its usual form) and fcc Al.", "r²SCAN can give a metal moments that are too large, or that the real one lacks, and can choose the wrong order."], "caution": "Some of these results are doubtful; see the notes after them.", "values": {"formation_energy_eV_per_atom": -0.831, "energy_above_hull_meV_per_atom": 15, "cohesive_energy_eV_per_atom": 5.26, "band_gap_eV": 0.0, "states_at_fermi_level_per_eV_per_atom": 0.43, "unenhanced_sommerfeld_coefficient_mJ_per_K2_per_mol_of_atoms": 1.02, "density_g_per_cm3": 8.77, "volume_Å3_per_atom": 13.62, "magnetic_order": "antiferromagnetic", "kind_of_order_is_decided_in_this_method": true, "net_moment_μB_per_formula_unit": 0.0, "dimensions_of_bonding": 3, "is_polar": false, "nearest_neighbours_Å": {"Rh–Al": 2.57, "Rh–Mn": 2.65}, "neighbours": {"Rh": "4 Al at 2.57 Å, 4 Mn at 2.65 Å and 5 Rh (1 at 2.92 and 4 at 2.99 Å)", "Mn": "8 Rh at 2.65 Å, 4 Mn at 2.99 Å and 2 Al at 3.05 Å", "Al": "8 Rh at 2.57 Å, 4 Al at 2.99 Å and 2 Mn at 3.05 Å"}, "lowest_mixture_of_other_formulas": [{"formula": "MnRh3Al2", "space_group": "P-3m1", "share_of_atoms": 0.75, "formation_energy_eV_per_atom": -0.97, "structure_is_by_analogy": true}, {"formula": "MnRh", "space_group": "Pm-3m", "share_of_atoms": 0.25, "formation_energy_eV_per_atom": -0.42, "structure_is_from": "the Materials Project"}], "energy_above_that_mixture_meV_per_atom": 2}, "structure": {"cell": {"a": 2.988, "c": 6.101}, "sites": [["Rh", "2g", 0, 0, 0.2608], ["Mn", "1c", 0.5, 0.5, 0], ["Al", "1d", 0.5, 0.5, 0.5]], "relaxed_in": "r²SCAN", "before_relaxation": {"source": "a calculated one from the Open Quantum Materials Database", "space_group": "P4/mmm", "cell": {"a": 3.022, "c": 6.056}, "sites": [["Rh", "2g", 0, 0, 0.2566], ["Mn", "1c", 0.5, 0.5, 0], ["Al", "1d", 0.5, 0.5, 0.5]]}}, "notes_on_the_results": {"notes": ["The crystal lies 15 meV per atom above another structure of this formula, one from the Materials Project in space group Fm-3m. That structure has a formation energy of −0.845 eV per atom and 13.5 Å³ per atom, and is listed with 4 atoms in its primitive cell. On its own mesh of k-points, that structure's gap is zero in r²SCAN. The Materials Project or the COD lists a sample in that space group.", "In its magnetic order, a distortion shifts atoms by up to 0.02 Å, which is averaged out in the structure that is given."]}, "run_times": {"relaxation_and_ground_state": ["The learned potential PET-OMat, first guess at the structure, which DFT may not use (4 atoms): 8 s on 4 vCPUs (AMD EPYC).", "r²SCAN single point, 11 runs (spin-polarised): from 4 s (4 atoms, 810 k-points, light settings) to 25 s (8 atoms, 400 k-points, light settings) on 4 vCPUs, summing to 1.8 min.", "r²SCAN single point, 5 runs (spin-polarised): from 8 s (16 atoms, 250 k-points, light settings) to 33 s (16 atoms, 1,024 k-points) on 16 vCPUs (AMD EPYC), summing to 70 s.", "r²SCAN relaxation (4 atoms, 648 k-points, spin-polarised, 6 steps): 20 s on 4 vCPUs (Intel Xeon).", "r²SCAN relaxation, 5 runs (spin-polarised): from 9 s (4 atoms, 4,096 k-points, 4 steps) to 15 s (16 atoms, 180 k-points, 6 steps) on 16 vCPUs, summing to 61 s.", "r²SCAN single point with band energies (16 atoms, 1,024 k-points, bands at 168 k-points, spin-polarised): 53 s on 16 vCPUs (AMD EPYC).", "Together these used 58 vCPU-minutes."]}}